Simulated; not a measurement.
{"formula": "RbK3Sb2O5", "space_group": "Cm", "property": "relaxed structure and formation energy", "method": {"name": "r²SCAN", "program": "dft", "known_error": "On oxides and halides in our tests, it missed measured formation enthalpies by 0.07 eV per atom and volumes by 1% on average. Its competing phases and elements may have used any of our builds. Put on one zero, their energies agreed within 0.13 meV per atom in nine of ten, but about one magnetic run in fifty ended in another state."}, "notes": ["A learned potential took the relaxation's first steps, and DFT finished it. No distortion of lower symmetry was looked for, except any that an order of spins or orbitals brings, so the crystal may be unstable against one.", "The values with spin–orbit coupling rest on a further run, with no atom moved. All the others leave it out.", "The hull is built from a list of measured and predicted phases of these elements, in the same method. Most of those were relaxed by a learned potential and then loosely by DFT, which in a few left the potential's cell as it was.", "A label such as K1 counts that element's sites, in the structure's order.", "The formation energy is relative to bcc Rb, bcc K, rhombohedral Sb and O₂ molecules.", "Our list of phases has no other structure of this formula, so none was compared.", "The gap in r²SCAN is typically 20 to 30% too narrow, by our tests."], "structure": {"cell": {"a": 9.71, "b": 6.525, "c": 7.675, "beta": 98.29}, "sites": [["Rb", "2a", 0, 0, 0], ["K", "2a", 0.0019, 0, 0.507], ["K", "2a", 0.332, 0, 0.3662], ["K", "2a", 0.6592, 0, 0.6406], ["Sb", "2a", 0.3566, 0, 0.8385], ["Sb", "2a", 0.6646, 0, 0.1924], ["O", "2a", 0.5575, 0, 0.9494], ["O", "4b", 0.0794, 0.2756, 0.2961], ["O", "4b", 0.3739, 0.2245, 0.6832]], "relaxed_in": "r²SCAN", "before_relaxation": {"source": "a calculated one from the Open Quantum Materials Database", "space_group": "Cm", "cell": {"a": 9.654, "b": 6.532, "c": 7.683, "beta": 97.47}, "sites": [["Rb", "2a", 0, 0, 0], ["K", "2a", 0.0004, 0, 0.507], ["K", "2a", 0.3318, 0, 0.3649], ["K", "2a", 0.6572, 0, 0.6386], ["Sb", "2a", 0.3506, 0, 0.838], ["Sb", "2a", 0.6665, 0, 0.1876], ["O", "2a", 0.554, 0, 0.9469], ["O", "4b", 0.0831, 0.2726, 0.2967], ["O", "4b", 0.3691, 0.2268, 0.6818]]}}, "values": {"formation_energy_eV_per_atom": -1.655, "energy_above_hull_meV_per_atom": 16, "cohesive_energy_eV_per_atom": 3.71, "band_gap_eV": 3.45, "gap_is_direct": false, "least_direct_gap_eV": 3.54, "density_g_per_cm3": 3.63, "volume_Å3_per_atom": 21.87, "magnetic_order": "none", "formation_energy_with_spin_orbit_eV_per_atom": -1.651, "band_gap_with_spin_orbit_eV": 3.42, "least_direct_gap_with_spin_orbit_eV": 3.52, "dimensions_of_bonding": 3, "is_polar": true, "nearest_neighbours_Å": {"Sb–O": 1.91, "K–O": 2.6, "Rb–O": 2.91}, "neighbours": {"Rb": "6 O (2 at 2.91, 2 at 3.13 and 2 at 3.34 Å)", "K1": "4 O (2 at 2.60 and 2 at 2.66 Å) [KO₄ square, angles 85 to 93°]", "K2": "6 O (2 at 2.82, 2 at 2.93 and 2 at 3.03 Å)", "K3": "7 O at 2.70 to 3.19 Å", "Sb1 and Sb2": "3 O at 1.91 to 2.01 Å [SbO₃ trigonal pyramid]", "O1": "2 Sb at 2.00 and 2.01 Å (137° apart), 1 K at 2.70 Å and 2 Rb at 3.34 Å", "O2": "1 Sb at 1.91 Å, 4 K (1 at 2.60 and 3 at 2.93 to 3.03 Å) and 1 Rb at 2.91 Å", "O3": "1 Sb at 1.91 Å, 4 K (3 at 2.66 to 2.82 and 1 at 3.19 Å) and 1 Rb at 3.13 Å"}, "shortest_distances_of_other_pairs_Å": {"K–Sb": 3.45, "K–K": 3.53, "Rb–Sb": 3.69, "Sb–Sb": 3.74, "Rb–K": 3.79}, "lowest_mixture_of_other_formulas": [{"formula": "K4Sb2O5", "space_group": "Pnma", "share_of_atoms": 0.75, "formation_energy_eV_per_atom": -1.679, "structure_is_from": "the Materials Project"}, {"formula": "Rb4Sb2O5", "space_group": "Pnma", "share_of_atoms": 0.25, "formation_energy_eV_per_atom": -1.651, "structure_is_from": "the Materials Project"}], "energy_above_that_mixture_meV_per_atom": 16}, "notes_on_the_results": {"notes": ["Through its 3 O, each Sb shares a corner with 1 Sb (Sb–O–Sb 137°). That count leaves out Rb and K.", "No moments survive from a start with parallel spins.", "The band gap is indirect, from the zone-boundary point k = (1, 0, 0) to a point near k = (0.22, 0.3, −0.48). The least direct gap lies at Γ. Here k is in the reciprocal axes of the conventional cell."]}, "run_times": {"relaxation_and_ground_state": ["The learned potential PET-MAD, first guess at the structure, which DFT may not use (11 atoms): 12 s on 4 vCPUs (AMD EPYC).", "r²SCAN single point, 3 runs (11 atoms): from 9 s (30 k-points) to 31 s (48 k-points, spin-polarised) on 4 vCPUs (Intel Xeon), summing to 70 s.", "r²SCAN relaxation (11 atoms, 48 k-points, 5 steps): 45 s on 4 vCPUs (Intel Xeon).", "r²SCAN single point with band energies (11 atoms, 48 k-points, bands at 107 k-points): 12 s on 16 vCPUs (Intel Xeon).", "r²SCAN single point with band energies (11 atoms, 48 k-points, bands at 33 k-points): 24 s on 4 vCPUs (Intel Xeon).", "r²SCAN+SOC single point with band energies (11 atoms, 30 k-points, bands at 10 k-points): 16 s on 16 vCPUs (Intel Xeon).", "Together these used 18 vCPU-minutes."]}}